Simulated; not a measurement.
{"formula": "Ag2SiSe3", "space_group": "Cmc2_1", "property": "Seebeck coefficient against doping and temperature", "of": {"carriers": "holes"}, "method": {"name": "Boltzmann equation at a constant relaxation time, on HSE06's bands with spin–orbit coupling, as our own script fitted them to its levels and r²SCAN's", "program": "The DFT code and BoltzTraP2 26.3.1", "known_error": "In our tests on 16 doped crystals with gaps under 1 eV in r²SCAN, it missed 66 measured coefficients by 20 μV/K in the median, and nine in ten by under 70."}, "notes": ["BoltzTraP2 interpolated the bands from 216 k-points that symmetry leaves distinct, and misses further points near the edges by about 1 meV.", "Each mass is that of one parabolic band with as many holes and the same conductivity or Seebeck coefficient.", "The values without an axis are for grains of all orientations side by side.", "While one sign of carrier conducts, the coefficient depends on how the relaxation time changes with energy, and not on its length. The second set of values has scattering in proportion to the density of states, which in doped crystals missed measurements by more, nearly always falling short, and sometimes had the wrong sign.", "Doping only moves the Fermi level in the static crystal's bands, which is crude at 10²¹ per cm³. Phonon drag and polarons are left out, and whether the crystal can be so doped or so heated isn't calculated.", "The remaining notes are on the crystal's structure and ground state.", "r²SCAN+rVV10 puts Cu's and Ag's filled d levels too high, so such a compound's gap is typically 0.6 to 1.1 eV too narrow, and can close."], "caution": "Some of these results are doubtful; see the notes after them.", "values": {"net_doping_per_cm3": [1e+18, 1e+19, 1e+20, 1e+21], "seebeck_coefficient_microvolt_per_K": {"300 K": [496, 300, 125, 40], "600 K": [586, 389, 199, 78], "900 K": [647, 449, 257, 112]}, "seebeck_coefficient_with_scattering_by_density_of_states_microvolt_per_K": {"300 K": [446, 253, 94, -26], "600 K": [537, 340, 154, -9], "900 K": [583, 387, 193, 18]}, "seebeck_coefficient_by_axis_microvolt_per_K": {"a": {"300 K": [491, 295, 120, 25], "600 K": [576, 378, 188, 57], "900 K": [629, 431, 238, 87]}, "b": {"300 K": [519, 324, 147, 45], "600 K": [616, 418, 227, 90], "900 K": [678, 480, 286, 130]}, "c": {"300 K": [499, 304, 129, 68], "600 K": [598, 401, 214, 111], "900 K": [674, 476, 286, 144]}}, "conductivity_over_relaxation_time_1e18_per_ohm_m_s": {"300 K": [0.037, 0.36, 3.5, 28], "600 K": [0.034, 0.34, 3.3, 26], "900 K": [0.031, 0.31, 3.0, 23]}, "conductivity_over_relaxation_time_by_axis_1e18_per_ohm_m_s": {"a": {"300 K": [0.077, 0.76, 7.1, 44], "600 K": [0.068, 0.68, 6.5, 41], "900 K": [0.058, 0.57, 5.5, 36]}, "b": {"300 K": [0.013, 0.13, 1.4, 18], "600 K": [0.015, 0.15, 1.6, 17], "900 K": [0.016, 0.16, 1.6, 15]}, "c": {"300 K": [0.02, 0.2, 2.0, 22], "600 K": [0.02, 0.2, 2.0, 21], "900 K": [0.02, 0.2, 1.9, 19]}}, "undoped_seebeck_coefficient_microvolt_per_K": {"900 K": -532}, "undoped_seebeck_coefficient_with_scattering_by_density_of_states_microvolt_per_K": {"900 K": -818}, "undoped_seebeck_coefficient_by_axis_microvolt_per_K": {"a": {"900 K": -143}, "b": {"900 K": -662}, "c": {"900 K": -729}}, "undoped_conductivity_over_relaxation_time_1e18_per_ohm_m_s": {"900 K": 0.00053}, "undoped_conductivity_over_relaxation_time_by_axis_1e18_per_ohm_m_s": {"a": {"900 K": 0.00049}, "b": {"900 K": 0.00042}, "c": {"900 K": 0.0007}}, "undoped_carriers_of_each_sign_per_cm3": {"900 K": 3200000000000000.0}, "fermi_level_below_the_valence_band_top_eV": {"300 K": [-0.09, -0.02, 0.06, 0.32], "600 K": [-0.23, -0.1, 0.03, 0.29], "900 K": [-0.39, -0.21, -0.02, 0.25]}, "conductivity_mass_in_electron_masses": {"300 K": [0.77, 0.77, 0.81, 1.0], "600 K": [0.82, 0.82, 0.84, 1.1], "900 K": [0.91, 0.91, 0.94, 1.2]}, "seebeck_mass_in_electron_masses": {"300 K": [1.0, 1.0, 1.0, 1.3], "600 K": [1.0, 1.0, 1.0, 1.4], "900 K": [1.1, 1.1, 1.1, 1.4]}, "highest_power_factor_over_relaxation_time_1e10_W_per_m_K2_s": {"300 K": 5.5, "600 K": 16, "900 K": 29}, "doping_at_that_power_factor_per_cm3": {"300 K": 8e+19, "600 K": 1e+21, "900 K": 1e+21}, "seebeck_coefficient_at_that_power_factor_microvolt_per_K": {"300 K": 138, "600 K": 78, "900 K": 112}, "with_a_coefficient_of_at_least_100_microvolt_per_K": {"highest_power_factor_over_relaxation_time_1e10_W_per_m_K2_s": {"600 K": 15}, "doping_at_that_power_factor_per_cm3": {"600 K": 3e+20}, "seebeck_coefficient_at_that_power_factor_microvolt_per_K": {"600 K": 134}}, "gap_of_these_bands_eV": 1.47}, "structure": {"cell": {"a": 11.922, "b": 7.333, "c": 6.635}, "sites": [["Ag", "8b", 0.1435, 0.1347, 0], ["Si", "4a", 0, 0.3433, 0.4625], ["Se", "4a", 0, 0.3645, 0.8232], ["Se", "8b", 0.1601, 0.2025, 0.3851]], "relaxed_in": "r²SCAN+rVV10", "starting_structure": "a calculated one, made by putting other elements into a structure from the Materials Project or the Crystallography Open Database and relaxing it with the learned potential PET-OMat"}, "ground_state": {"method": "r²SCAN+rVV10", "program": "dft", "energy_above_hull_meV_per_atom": 40, "magnetic_order": "none"}, "notes_on_the_results": {"notes": ["The bands are r²SCAN's, corrected by a fit to HSE06's own levels at 38 k-points. Near the edges the fit misses a point that is left out of it by about 3 meV, on average.", "The bands have a gap of 1.47 eV, against a gap of 0.93 eV in r²SCAN with spin–orbit coupling.", "Within 0.3 eV of their top, the valence bands have maxima at the zone-boundary point k = (1, 0, 0) (one valley) and at Γ (one valley, 0.29 eV lower). Here k is in the reciprocal axes of the conventional cell. Valleys with a barrier of under 15 meV between them count as one.", "The undoped values hang on the gap, and the coefficient above all on the assumption that electrons and holes have the same relaxation time. At 900 K they hold only for a perfect crystal, since a real one's defects can outnumber so few carriers. At 900 K the coefficient can be tens of μV/K off, since the sums count no state over 18 kT from the Fermi level. At 300 and 600 K the gap is too wide for the sums to give them.", "The highest power factor is sought among the dopings of 10¹⁷ to 10²¹ per cm³ that give the coefficient the carriers' own sign, and leave the Fermi level within 0.5 eV of the gap. At 600 and 900 K it is still rising at one of those limits. At 600 K its coefficient is under 100 μV/K in size, so the carriers' own conduction of heat would leave a poor thermoelectric.", "The remaining notes are on the crystal's structure and ground state.", "Another structure of this formula, one built by analogy with a form of Ag₂SiS₃, in space group P2_1/c, lies 18 meV per atom below the crystal."]}, "run_times": {"this_property": ["r²SCAN single point, 2 runs (12 atoms): 15 s (36 k-points) and 65 s (150 k-points) on 4 vCPUs (AMD EPYC).", "r²SCAN single point with band energies (12 atoms, 96 k-points, bands at 93 k-points): 32 s on 16 vCPUs (AMD EPYC).", "r²SCAN single point with band energies (12 atoms, 96 k-points, bands at 8 k-points): 27 s on 4 vCPUs (AMD EPYC).", "r²SCAN+SOC single point with band energies, 8 runs (12 atoms, 72 k-points): from 13 s (bands at 7 k-points) to 43 s (bands at 54 k-points) on 16 vCPUs (AMD EPYC), summing to 4.3 min.", "Gaussian-process model of a hybrid's correction to the bands, 3 runs: 1 to 2 s each on 4 vCPUs (AMD EPYC), summing to 5 s.", "HSE06+SOC single point with band energies, 5 runs (12 atoms, 3×3×3 k-mesh, bands at 6 k-points, light settings): 86 s to 1.9 min each on 32 vCPUs (AMD EPYC), summing to 8.5 min.", "BoltzTraP2, band interpolation and Boltzmann transport (12 atoms, 12 bands, 216 irreducible k-points): 13 s on 4 vCPUs (AMD EPYC).", "BoltzTraP2, band interpolation and search for valleys (12 atoms, 12 bands, 216 irreducible k-points): 9 s on 4 vCPUs (AMD EPYC).", "Together these used 6.0 vCPU-hours."]}}